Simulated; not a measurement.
{"formula": "Sc3Ni2Ir", "space_group": "P4/mmm", "property": "orbital make-up of the electronic states", "method": {"name": "r²SCAN, with Löwdin's projections of the states", "program": "our DFT code", "known_error": "In our tests on 61 crystals, our DFT code and VASP agreed within 0.05 eV on a centre and 1 point on a share nine times in ten, but another choice of orbitals often changes a share by 10 to 60% of itself, and typically moves a centre by 0.1 eV, or by 0.3 for an early metal's d and 0.7 for a metal's p."}, "notes": ["Our DFT code projects the states on free atoms' orbitals, made orthogonal by Löwdin's method, and our own script averages over energy, so counts and shares are approximate.", "A shell's centre is the mean energy of the middle 80% of its filled states, over all its element's atoms, and its marks are the means around their 10% and 90% points. Its count includes its share of the bonds, so a formally empty shell has one too.", "Energies are from the Fermi level, and states are counted down to −12 eV, or −17 for Sc 3d. A shell may have gaps between its marks, so its centre is a mean and needn't be a level. Weight in a distant band can pull a mark far out, and the centre too.", "Densities of states are of both spins, and are converged to about 5%, except beside narrow peaks and in dips. Those at the Fermi level are averaged over about 0.1 eV, so beside a steep edge they take in its tail.", "The rest of the states lies in shells that aren't named, such as most elements' outer s, or in no orbital, as between the atoms. Most metals' empty p shells aren't projected on, so their neighbours' counts and shares take in part of that weight.", "The d shell of Sc is wide enough to take in part of the neighbours' states, so its weight in the filled states and at the Fermi level can be too high.", "These states are calculated without spin–orbit coupling, which would split Ir 5d."], "caution": "The crystal's structure or ground state is in some doubt; see the notes after the results.", "structure": {"cell": {"a": 3.152, "c": 9.627}, "sites": [["Sc", "1a", 0, 0, 0], ["Sc", "2g", 0, 0, 0.3284], ["Ni", "2h", 0.5, 0.5, 0.1629], ["Ir", "1d", 0.5, 0.5, 0.5]], "relaxed_in": "r²SCAN", "starting_structure": "a calculated one from the Alexandria database"}, "values": {"filled_shells": {"Sc 3d": {"electrons_per_atom": 1.9, "centre_eV": -2.48, "lower_mark_eV": -4.3, "upper_mark_eV": -0.6}, "Ni 3d": {"electrons_per_atom": 8.9, "centre_eV": -2.09, "lower_mark_eV": -2.9, "upper_mark_eV": -1.3}, "Ir 5d": {"electrons_per_atom": 8.1, "centre_eV": -3.16, "lower_mark_eV": -4.5, "upper_mark_eV": -1.8}}, "states_at_the_fermi_level_per_eV_per_atom": 0.53, "mean_states_per_eV_per_atom_in_ranges_from_the_fermi_level": {"−1.5 to 0 eV": 0.54, "−0.3 to 0 eV": 0.5, "0 to 0.3 eV": 0.59, "0 to 1.5 eV": 0.82}, "shares_at_the_fermi_level_percent": {"Sc 3d": 38, "Ni 3d": 28, "Ir 5d": 7, "the rest": 27}, "states_at_the_fermi_level_per_eV_per_atom_of_its_element": {"Sc 3d": 0.4, "Ni 3d": 0.44, "Ir 5d": 0.23}}, "ground_state": {"method": "r²SCAN", "program": "our DFT code", "energy_above_hull_meV_per_atom": 18, "magnetic_order": "none"}, "notes_on_the_results": {"notes": ["Within 1.5 eV of the Fermi level the density of states, per eV and atom and averaged over about 0.1 eV, is highest (1.42) at +1.20 eV. It stays above half of that from +0.58 to +1.38 eV. Within 1.5 eV of the Fermi level it is lowest (0.34) at −0.80 eV.", "The remaining notes are on the crystal's structure and ground state.", "Another structure of this formula, one from Alexandria in space group P-3m1, lies 15 meV per atom below the crystal."]}, "run_times": {"this_property": ["Our DFT code, r²SCAN single point with density of states (6 atoms, 484 k-points, 3,087-point k-mesh for the density of states): 44 s on 4 vCPUs (Intel Xeon)."]}}